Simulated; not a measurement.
{"step": "Ru(acac)3* → Ru(CH3C(O)CHC(CH2)O)(acac)2* + H*", "covered_by": "acac*, 2 in the cell, or 1.3 a nm²", "abbreviations": {"acac": "acetylacetonate, C5H7O2"}, "face": "Ru(0001)", "about": "Part of a network of reactions for the thermal atomic layer deposition of Ru on itself. The slab was cut from the crystal at rev-vdW-DF2's lattice (a = 2.711, c = 4.276 Å), and is 6.4 Å thick, with its lowest 50% of atoms held. In rev-vdW-DF2's tests of this slab with Cl, CO and an adatom, a finer k-mesh than the energies' moved an energy of adsorption by up to 0.01 eV (0.5%), a wider cell (where the site was the same) by 0.01 eV (0.6%), and more held layers by 0.07 eV (3.3%), where the percentages are of those energies' mean size.", "method": "Plane-wave PAW DFT in our DFT code. rev-vdW-DF2 made the structures and vibrations, from starts that learned potentials proposed, and r²SCAN+rVV10, optB88-vdW and RPBE are single points on those structures. optB88-vdW is close kin to rev-vdW-DF2, so their agreement shows little. RPBE has no dispersion, so it binds large fragments too weakly, to the slab and to each other. A star marks what is adsorbed. Energies are electronic, with no zero-point energy unless they say so. PET-MAD ran with D3 dispersion. The slab is Ru100, with its lowest 50 atoms held, in a cell of 1.59 nm² by 27.5 Å, with a dipole correction. Its k-mesh is 2×2 shifted for structures and 3×3 shifted for energies, which are extrapolated from a Gaussian smearing of 0.2 eV. Each energy had a search for lower electronic states. rev-vdW-DF2's also tested for a magnet, and the other methods have spin only where it found one. In a bond or a structure the slab's atoms are marked (s) and the layer's (l), and z is from the slab's highest atom under the layer alone. Atoms count as bonded within 1.22 times the sum of their covalent radii plus 0.1 Å, and hollows of different stacking aren't told apart. Wavenumbers are with the slab held still, so by the reduced mass the stretch of a bond to one of its atoms is too low, by up to about half where that atom is much the lighter. The layer is held still too, so the stretch of a heavy atom's bond to one of its light atoms can be several times too low. The layer's copies are spectators, and whatever the equation names is added to them. Every structure has that same count, which stay whole on the slab but are arranged anew, and its energy is taken against the layer alone, as its own search arranged it, which needn't be the lowest way. What is added can squeeze the spectators into the rest of a small cell, which can cost more than on a wide face at this coverage. Only a metal atom that is added, bare or in a complex, may bond to spectators, and not if one of its ligands is their like. Any other bond to one counts as another species, and so as another step. Whether such a layer would form, or last at a process's temperature, isn't tested here. Each reactant and product is at its lowest found, in a cell of its own with the whole layer. But Ru(acac)3* was sought by landing the free molecule, so a lower form may lie behind a barrier. A path may pass through such a form, and the values still count from the given one.", "the_layer_alone_in_rev-vdW-DF2": {"copies_by_their_bonds": {"C to 1 Ru (×2); C to 2 Ru; O to 2 Ru (×2)": 2}}, "search": "The learned potential PET-MAD began 18 scans and 40 guesses with the bonds half made, tried tops in 64 further arrangements of the spectators, and refined the lowest. DFT tried 3 of its lowest paths, and a lower one may exist. Moves between sites, of the spectators too, are taken to be faster than the step.", "known_errors": ["Against 15 barriers of small molecules on Ru, Rh, Ir and NiAl, derived from measurements (three are those of functionals that match molecular beams, one of them RPBE), the mean absolute error was 0.41 eV (46% of the mean size) in rev-vdW-DF2, 0.50 (55%) in r²SCAN+rVV10, 0.35 (39%) in optB88-vdW and 0.16 (18%) in RPBE. On average rev-vdW-DF2 put the 7 from the gas 0.56 eV (77%) too low, the 5 splittings on the surface 0.29 eV (31%) too low and the 3 recombinations 0.28 eV (22%) too high. In rev-vdW-DF2, 29 differences between them of over 0.2 eV (0.87 on average) were 58% off, and 86% had the right sign. So rev-vdW-DF2 missed our pass mark (0.2 eV and 25%, with differences under 50% off and 85% right in sign). RPBE met it. Trends between faces are barely tested. No measured case had a halogen, a precursor or a large ligand, or was on Mo or a silicide.", "In all 26 whole reactions that were checked against tabulated enthalpies (of metal halides, carbonyls and RuO₄), all four methods put the way from the gaseous precursor to the film too far uphill, by a mean 1.6 to 1.9 eV a molecule (47% to 57% of the mean size). Their spread doesn't show this error, and how it's shared among the steps is unknown.", "That check is of clean faces. Among spectators only two values were checked, water's binding among O on Ru and CO's barrier to burning among O on Rh (with 0.44 of a layer, against the measured 0.5), and the mean absolute error was 0.18 eV (20% of the mean size) in rev-vdW-DF2, 0.33 (37%) in r²SCAN+rVV10, 0.18 (21%) in optB88-vdW and 0.27 (30%) in RPBE. These are too few for a pass.", "A lower arrangement may exist. A fragment that is no step's reactant has seldom had such a start.", "Of 161 random states and tops on covered faces, a search twice as long from another seed found one lower by over 0.1 eV for 29 (18%), by 1.12 eV at most, and only a higher one for 25. It found one for 1 of the 2 that had none.", "In 14 random cases with no spin in the narrower cells, VASP's r²SCAN+rVV10 gave the saddles' heights over their two ends within 0.008 eV of this program's on average (1.0% of their mean size), and 0.04 eV at worst."], "outcome": "The top is a saddle that was converged on DFT's forces, with a negative curvature along its mode. DFT relaxations from its two sides gave the structures before and after it. Those could stop at 0.05 eV/Å, so either may be a shelf and no true minimum.", "top_above_the_reactants_eV": {"covered": {"rev-vdW-DF2": 0.08, "r²SCAN+rVV10": 0.09, "optB88-vdW": 0.11, "RPBE": 0.11, "range": "0.03 eV, of values near zero (0.03 eV without RPBE)"}, "clean": {"rev-vdW-DF2": 0.24, "r²SCAN+rVV10": 0.13, "optB88-vdW": 0.34, "RPBE": 0.28}}, "top_above_the_free_molecule_eV": {"covered": {"rev-vdW-DF2": -2.25, "r²SCAN+rVV10": -2.9, "optB88-vdW": -2.3, "RPBE": 2.43, "range": "5.33 eV, 216% of their mean size (0.65 eV without RPBE)", "signs": "differ, but only by RPBE's"}, "clean": {"rev-vdW-DF2": -3.06, "r²SCAN+rVV10": -3.75, "optB88-vdW": -2.89, "RPBE": 1.29}}, "rise_of_the_top_from_the_clean_face_eV": {"rev-vdW-DF2": 0.81, "r²SCAN+rVV10": 0.85, "optB88-vdW": 0.58, "RPBE": 1.13, "range": "0.55 eV, 65% of their mean size (0.27 eV without RPBE)", "signs": "agree"}, "rates": {"about": "By transition-state theory, at kT/h over the highest in free energy of the top and the two sides, with no tunnelling, diffusion or count of equivalent paths. Where two fragments meet, a constant is per site, and is to be multiplied by both coverages. The adsorbate's atoms vibrate harmonically on a rigid slab, with imaginary modes and those under 50 cm⁻¹ raised to that, which understates the entropy of what is loosely bound. They leave out the layer's own vibrations and the entropy of its arrangements. The products apart have no energy here, so no rise to them is counted.", "°C": [200, 300, 400], "forward": {"rev-vdW-DF2_zero_point_change_to_the_top_eV": -0.08, "rev-vdW-DF2_prefactor_over_the_top_at_300_°C_per_s": "3.4e+12", "log10_rate_constant_per_s": {"rev-vdW-DF2": [12.5, 12.6, 12.6], "r²SCAN+rVV10": [12.4, 12.4, 12.5], "optB88-vdW": [12.2, 12.3, 12.4], "RPBE": [12.2, 12.3, 12.4], "range": [0.3, 0.3, 0.2], "range_without_RPBE": [0.3, 0.3, 0.2]}}, "from_the_gas": {"about": "Of an ideal gas that is trapped at every collision, and then either leaves or takes this step, on 15 sites a nm². It assumes a free way to where the path begins, which may be a ready hole in the layer, so the real chance may be orders of magnitude lower.", "collisions_per_site_and_s_at_10_Pa": [4000.0, 3700.0, 3400.0], "log10_chance_per_collision_if_the_way_in_is_free": {"rev-vdW-DF2": [0.0, 0.0, 0.0], "r²SCAN+rVV10": [0.0, 0.0, 0.0], "optB88-vdW": [0.0, 0.0, 0.0], "RPBE": [-35.5, -31.3, -28.3], "range": [35.5, 31.3, 28.3], "range_without_RPBE": [0.0, 0.0, 0.0]}}}, "in_rev-vdW-DF2": {"apart": {"Ru(acac)3*": "C to 1 Ru (×6); H to 1 Ru; O to 1 Ru (×3)"}, "along_the_path": {"before": {"eV_against_the_top_on_the_structures_mesh": -0.08, "parting_C2–H4_Å": 1.19, "bonded": "C to 1 Ru (×6); H to 1 Ru; O to 1 Ru (×3)"}, "top": {"eV_against_the_top_on_the_structures_mesh": 0.0, "parting_C2–H4_Å": 1.46, "bonded": "C to 1 Ru (×6); H to 1 Ru; O to 1 Ru (×3)"}, "after": {"eV_against_the_top_on_the_structures_mesh": -0.31, "parting_C2–H4_Å": 2.18, "bonded": "C to 1 Ru (×6); H to 3 Ru; O to 1 Ru (×3)"}}, "at_the_top": {"bonds_to_the_slab_Å": {"C2–Ru(s)": [2.28], "H4–Ru(s)": [1.71], "C6–Ru(s)": [2.35], "O7–Ru(s)": [2.09], "C8–Ru(s)": [2.18], "C10–Ru(s)": [2.45], "O15–Ru(s)": [2.15], "C34–Ru(s)": [2.21], "O35–Ru(s)": [2.03], "C36–Ru(s)": [2.21]}, "own_bonds_Å": {"C2–C6": 1.44, "Ru1–O7": 2.05, "C6–O7": 1.37, "C6–C8": 1.45, "C8–C10": 1.42, "C10–C11": 1.5, "Ru1–O15": 2.1, "C10–O15": 1.36, "C16–C20": 1.51, "Ru1–O21": 2.0, "C20–O21": 1.28, "C20–C22": 1.41, "C22–C24": 1.4, "C24–C25": 1.51, "Ru1–O29": 2.02, "C24–O29": 1.29, "C30–C34": 1.52, "Ru1–O35": 2.06, "C34–O35": 1.43, "C34–C36": 1.51, "C36–C38": 1.45, "C38–C39": 1.5, "Ru1–O43": 2.03, "C38–O43": 1.27}, "bader_charge_e": -1.11, "bader_charges_e": {"Ru1": 1.46, "C2": -0.1, "C6": 0.48, "O7": -1.04, "C8": -0.1, "C10": 0.5, "C11": -0.0, "O15": -1.04, "C16": 0.02, "C20": 0.75, "O21": -1.06, "C22": -0.07, "C24": 0.72, "C25": 0.02, "O29": -1.07, "C30": 0.03, "C34": 0.33, "O35": -0.98, "C36": -0.17, "C38": 0.78, "C39": 0.01, "O43": -1.07}, "work_function_eV": {"the_layer_alone": 4.42, "with_it": 3.68}, "wavenumbers_cm-1": "773i 49 57 62 67 80 80 94 102 123 129 137 156 168 176 185 196 205 210 218 234 241 245 250 257 260 270 286 299 309 316 331 346 375 385 389 421 427 437 450 451 468 480 522 532 533 549 594 605 611 611 643 668 673 678 762 782 791 813 860 874 897 899 925 931 936 972 973 995 1001 1008 1009 1010 1015 1015 1037 1042 1097 1123 1128 1159 1182 1238 1258 1267 1284 1296 1326 1334 1341 1344 1348 1362 1395 1396 1401 1410 1414 1417 1420 1423 1426 1444 1448 1470 1473 1501 1516 1694 2730 2759 2906 2912 2924 2944 2950 2993 2994 2996 2999 3004 3011 3023 3038 3043 3044 3049 3091 3101", "to_the_nearest_spectators_Å": ["H14–H(l) 1.83", "H9–O(l) 2.22"], "structure_Å": "Ru1 0.00 0.00 2.95; C2 1.65 -3.71 2.27; H3 2.58 -3.99 2.79; H4 1.89 -4.73 1.26; H5 0.74 -4.16 2.69; C6 1.57 -2.31 1.95; O7 0.33 -1.74 1.91; C8 2.75 -1.48 2.07; H9 3.63 -1.99 2.46; C10 2.81 -0.06 2.06; C11 4.04 0.58 2.62; H12 4.87 -0.13 2.74; H13 3.78 1.04 3.59; H14 4.40 1.43 1.99; O15 1.73 0.78 2.06; C16 0.23 3.25 5.73; H17 -0.83 3.31 6.02; H18 0.40 4.03 4.97; H19 0.86 3.44 6.61; C20 0.50 1.90 5.12; O21 -0.23 1.62 4.11; C22 1.49 1.06 5.68; H23 2.01 1.44 6.56; C24 1.78 -0.25 5.28; C25 2.77 -1.08 6.05; H26 2.27 -1.99 6.43; H27 3.21 -0.53 6.89; H28 3.57 -1.42 5.37; O29 1.26 -0.86 4.27; C30 -3.48 1.30 3.14; H31 -3.39 2.39 3.05; H32 -2.96 0.98 4.06; H33 -4.54 1.02 3.21; C34 -2.83 0.59 1.95; O35 -1.46 0.98 1.88; C36 -3.00 -0.91 2.00; H37 -4.08 -1.18 2.02; C38 -2.35 -1.66 3.05; C39 -2.83 -3.04 3.40; H40 -1.96 -3.72 3.49; H41 -3.50 -3.45 2.64; H42 -3.34 -3.02 4.38; O43 -1.42 -1.19 3.78; Ru(s) 1.66 -3.61 -0.01; Ru(s) 0.25 -1.29 -0.13; Ru(s) 3.04 -1.23 -0.07; Ru(s) 1.66 1.10 -0.07; Ru(s) -3.73 1.09 -0.01; Ru(s) -1.09 1.09 -0.11; Ru(s) -2.45 -1.29 -0.10; H(l) 5.28 2.82 2.80; O(l) 4.95 -3.69 1.90"}}, "notes": ["In RPBE the reactant lies above the free molecule at this structure, so barriers and rates from that state mean little there."], "doubts": ["The barrier to getting through the layer from the gas has no estimate here, and may be what limits this step."], "run_times": ["a search for a fragment's layers with the learned potential PET-MAD (226 atoms): 8,138 s on 16 vCPUs (AMD EPYC).", "anneals by molecular dynamics, and relaxations with a learned potential, and not DFT (128 atoms): 117 s on one shared H100.", "relaxations with a learned potential, and not DFT (128 atoms): 2 s on one shared H100.", "rev-vdW-DF2 relaxation of a slab in our DFT code, 4 runs (128 atoms): 209 to 573 s each on 16 vCPUs (AMD EPYC).", "rev-vdW-DF2 single point on a slab in our DFT code, with a search for lower electronic states, 2 runs (128 atoms): 76 to 929 s each on 16 vCPUs (AMD EPYC).", "a search for a fragment's poses with the learned potential PET-MAD (143 atoms): 813 s on 16 vCPUs (AMD EPYC).", "a search for a step's saddles with the learned potential PET-MAD, 2 runs (143 to 171 atoms): 1,682 to 2,492 s each on 16 vCPUs (AMD EPYC).", "a search for a fragment's poses among spectators with the learned potential PET-MAD (171 atoms): 1,771 s on 16 vCPUs (Intel Xeon).", "a run of our DFT code that needed more memory, 7 runs (171 atoms): 347 to 2,758 s each on 16 vCPUs (AMD EPYC, Intel Xeon).", "rev-vdW-DF2 search for a saddle and its ends in our DFT code, with the learned potential PET-MAD choosing the steps (171 atoms): 3,566 s on 32 vCPUs (Intel Xeon).", "r²SCAN+rVV10 single point on a slab in our DFT code, with a search for lower electronic states, 2 runs (128 to 171 atoms): 634 to 712 s each on 16 vCPUs (AMD EPYC, Intel Xeon).", "optB88-vdW single point on a slab in our DFT code, with a search for lower electronic states, 2 runs (128 to 171 atoms): 130 to 161 s each on 16 vCPUs (AMD EPYC).", "RPBE single point on a slab in our DFT code, with a search for lower electronic states, 2 runs (128 to 171 atoms): 120 to 176 s each on 16 vCPUs (AMD EPYC).", "rev-vdW-DF2 single point on a slab in our DFT code, with a search for lower electronic states (171 atoms): 579 s on 32 vCPUs (AMD EPYC).", "rev-vdW-DF2 force constants of an adsorbate by finite differences in our DFT code, 6 runs (171 atoms): 1,258 to 5,754 s each on 32 vCPUs (AMD EPYC, Intel Xeon).", "rev-vdW-DF2 force constants of an adsorbate by finite differences in our DFT code, 2 runs (171 atoms): 2,541 to 8,263 s each on 16 vCPUs (AMD EPYC, Intel Xeon)."]}